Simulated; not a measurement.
{"formula": "Na2NpGeO6", "space_group": "P4_2/m", "property": "lattice thermal conductivity", "of": {"temperature_K": 300}, "method": {"name": "harmonic phonons by finite displacements in r²SCAN", "program": "Our DFT code for the forces and phonopy 4.13 for the interpolation, with our own scripts for the force constants and sums", "known_error": "In our tests of r²SCAN, 11 of 136 crystals with a measured structure had an imaginary mode, and in 7 crystals whose lowest mode was at 20i to 73i cm⁻¹, VASP's lay within 9 cm⁻¹ of it."}, "notes": ["The vibrations are calculated without spin–orbit coupling, which can shift them with such heavy atoms.", "We haven't tested the vibrations of any compound of Np, Pu, Am or Cm against measurement.", "The remaining notes are on the crystal's structure and ground state.", "A partly filled 5f shell has several states in r²SCAN, and a calculation can end in one that is up to 0.1 eV per atom above the lowest, with another gap and another ranking of the magnetic orders.", "The ground state's moments on neptunium are the spins alone, without the orbital moments that spin–orbit coupling brings. The real moments on neptunium, and their order, may be quite different, or they may vanish.", "r²SCAN puts the filled 5f levels of neptunium too high and the empty ones too low, so the real gap may be much wider than r²SCAN's, as it was by 1.5 to 2 eV in our tests of three dioxides.", "With spin–orbit coupling a gap in r²SCAN is usually too narrow, so it needn't be nearer the real one than the gap without.", "r²SCAN can choose the wrong magnetic order, or give one to a crystal that really has none."], "caution": "Some of these results are doubtful; see the notes after them.", "structure": {"cell": {"a": 5.364, "c": 9.587}, "sites": [["Na", "2c", 0, 0.5, 0], ["Na", "2e", 0, 0, 0.25], ["Np", "2d", 0, 0.5, 0.5], ["Ge", "2f", 0.5, 0.5, 0.25], ["O", "4j", 0.2024, 0.1584, 0], ["O", "8k", 0.2683, 0.3404, 0.3453]], "relaxed_in": "r²SCAN", "starting_structure": "a guess, made by putting other elements into another crystal's structure, and relaxing or resizing it with learned potentials"}, "values": {"conductivity_W_per_m_K": null}, "ground_state": {"method": "r²SCAN", "program": "our DFT code", "energy_above_hull_meV_per_atom": 0, "magnetic_order": "ferromagnetic", "kind_of_order_is_decided_in_this_method": false}, "notes_on_the_results": {"notes": ["No conductivity was calculated, since the Boltzmann equation needs every phonon to be real.", "There are imaginary modes at 5 of the 6 wavevectors that were calculated. The lowest calculated mode is 39i cm⁻¹ at X. It has 70% of its kinetic energy on Na and 23% on O, and moves the atoms mostly along c. Na moves furthest. So the crystal would distort at 0 K, unless zero-point motion prevents it. Heat can make such a structure stable, which harmonic phonons can't show.", "The remaining notes are on the crystal's structure and ground state.", "The magnetic order is undecided, since the lowest states are too close to rank with confidence."]}, "run_times": {"this_property": ["Our DFT code, r²SCAN single point, 82 runs (spin-polarised): from 38 s (20 atoms, 128 k-points) to 7.7 min (40 atoms, 64 k-points) on 16 vCPUs, summing to 5.4 h.", "Our DFT code, PBEsol+U single point, 4 runs (20 atoms, spin-polarised): from 11 s (18 k-points, light settings) to 38 s (36 k-points) on 4 vCPUs (Intel Xeon), summing to 94 s.", "Our DFT code, PBEsol+U single point (20 atoms, 150 k-points, spin-polarised): 25 s on 16 vCPUs (Intel Xeon).", "Our DFT code, PBEsol+U search for the lowest filling of the orbitals, 2 runs (20 atoms, 8 k-points, spin-polarised, light settings): 14 to 16 s each on 4 vCPUs (Intel Xeon).", "Our DFT code, PBEsol+U relaxation (20 atoms, 36 k-points, spin-polarised, 6 steps): 36 s on 16 vCPUs (Intel Xeon).", "Our DFT code, PBEsol+U single point with band energies, 2 runs (20 atoms, 150 k-points, spin-polarised): 15 s (bands at 51 k-points) and 20 s (bands at 18 k-points) on 16 vCPUs.", "Our DFT code, PBEsol+U DFPT permittivity and Born charges with their ground state (20 atoms, 75 k-points, spin-polarised): 1.9 min on 16 vCPUs (AMD EPYC).", "phonopy, phonon spectrum and thermal properties from given force constants (20 atoms): 9 s on 4 vCPUs (Intel Xeon).", "phonopy, phonon density of states from given force constants (20 atoms): 2 s on 4 vCPUs (Intel Xeon).", "Together these used 88 vCPU-hours."]}}